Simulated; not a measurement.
{"fragment": "AlH(CH3)2", "formula": "AlC2H7", "covered_by": "Ti*, 25 in the cell, or 17.9 a nm²", "face": "Al₃Ti(110)", "about": "Part of a network of reactions for the thermal atomic layer deposition of Al3Ti on itself. The slab was cut from the crystal at rev-vdW-DF2's lattice (a = 3.833, c = 8.610 Å), and is 8.1 Å thick, with its lowest 57% of atoms held and Al outermost. In rev-vdW-DF2 it had the lowest surface energy of 23 endings of 9 low-index faces that aren't polar, each in its smallest cell, at chemical potentials midway between those of the film's equilibria with its two neighbouring solids. In rev-vdW-DF2's tests of this slab with Cl, CO and an adatom, a finer k-mesh than the energies' moved an energy of adsorption by up to 0.03 eV (1.9%), a wider cell (where the site was the same) by 0.007 eV (0.5%), and more held layers by 0.07 eV (4.5%), where the percentages are of those energies' mean size.", "method": "Plane-wave PAW DFT in our DFT code. rev-vdW-DF2 made the structures and vibrations, from starts that learned potentials proposed, and r²SCAN+rVV10, optB88-vdW and RPBE are single points on those structures. optB88-vdW is close kin to rev-vdW-DF2, so their agreement shows little. RPBE has no dispersion, so it binds large fragments too weakly, to the slab and to each other. A star marks what is adsorbed. Energies are electronic, with no zero-point energy unless they say so. PET-MAD ran with D3 dispersion. The slab is Al66Ti18, with its lowest 48 atoms held, in a cell of 1.40 nm² by 27.5 Å, with a dipole correction. Its k-mesh is 2×2 shifted for structures and 3×3 shifted for energies, which are extrapolated from a Gaussian smearing of 0.2 eV. Each energy had a search for lower electronic states. rev-vdW-DF2's also tested for a magnet, and the other methods have spin only where it found one. But r²SCAN+rVV10, which favours magnets, was tried with spin on this layer in any case. In a bond or a structure the slab's atoms are marked (s) and the layer's (l), and z is from the slab's highest atom under the layer alone. Atoms count as bonded within 1.22 times the sum of their covalent radii plus 0.1 Å, and hollows of different stacking aren't told apart. The layer serves as the surface. Its atoms stay near their places in the lowest arrangement found in which all touch the slab, and none of the slab's moves by over about 1.8 Å. Each energy is taken against that layer alone. Whatever the equation names is added to the whole layer. Whether such a layer would form, or last at a process's temperature, isn't tested here.", "the_layer_alone_in_rev-vdW-DF2": {"copies_by_their_bonds": {"Ti to 1 Al": 11, "Ti to 4 Al and 1 Ti": 6, "Ti to 5 Al": 6, "Ti to 2 Al": 2}, "contacts_of_bonding_length_between_copies": {"Ti–Ti": 77}, "it_rebuilds_the_face": "It moves atoms of the slab by up to about 1.1 Å."}, "known_errors": ["Against 9 binding energies of H, O and small molecules on Ru, Rh and Ir, derived from measurements, the mean absolute error was 0.33 eV (29% of the mean size) in rev-vdW-DF2, 0.49 (43%) in r²SCAN+rVV10, 0.33 (29%) in optB88-vdW and 0.29 (25%) in RPBE. In rev-vdW-DF2, all of them were too strong. RPBE's error is mostly that of NH₃ and two alkanes, which it binds too weakly or not at all. In rev-vdW-DF2, 7 differences between them of over 0.2 eV (0.61 on average) were 25% off, and 100% had the right sign. So rev-vdW-DF2 missed our pass mark (0.2 eV and 25%, with differences under 50% off and 85% right in sign). Trends between faces are barely tested. No measured case had a halogen, a precursor or a large ligand, or was on Mo or a compound.", "In all 26 whole reactions that were checked against tabulated enthalpies (of metal halides, carbonyls and RuO₄), all four methods put the way from the gaseous precursor to the film too far uphill, by a mean 1.6 to 1.9 eV a molecule (47% to 57% of the mean size). Their spread doesn't show this error, and how it's shared among the steps is unknown.", "That check is of clean faces. Among spectators only two values were checked, water's binding among O on Ru and CO's barrier to burning among O on Rh (with 0.44 of a layer, against the measured 0.5), and the mean absolute error was 0.18 eV (20% of the mean size) in rev-vdW-DF2, 0.33 (37%) in r²SCAN+rVV10, 0.18 (21%) in optB88-vdW and 0.27 (30%) in RPBE. These are too few for a pass.", "A lower arrangement may exist. A fragment that is no step's reactant has seldom had such a start.", "Of 161 random states and tops on covered faces, a search twice as long from another seed found one lower by over 0.1 eV for 29 (18%), by 1.12 eV at most, and only a higher one for 25. It found one for 1 of the 2 that had none.", "In 14 random cases with no spin in the narrower cells, VASP's r²SCAN+rVV10 gave the saddles' heights over their two ends within 0.008 eV of this program's on average (1.0% of their mean size), and 0.04 eV at worst."], "search": "The learned potential PET-MAD relaxed 112 starts, and then 64 changes to the lowest. The starts brought the free molecule down onto the layer, and as that could bond its centre to the surface, 48 more were docked. Another learned potential relaxed the lowest again, with more starts. DFT relaxed 5 of the proposed structures.", "outcome": "No minimum was found in which it and the layer both stay whole. In rev-vdW-DF2 the lowest of the starts that broke gave Al(CH3)2* + H*.", "run_times": ["a search for a fragment's layers with the learned potential PET-MAD (114 atoms): 2,484 s on 16 vCPUs (AMD EPYC).", "anneals by molecular dynamics, and relaxations with a learned potential, and not DFT (109 atoms): 107 s on one shared H100.", "relaxations with a learned potential, and not DFT, 2 runs (109 to 119 atoms): 1 to 44 s each on one shared H100.", "rev-vdW-DF2 relaxation of a slab in our DFT code, 7 runs (109 to 119 atoms): 332 to 1,613 s each on 16 vCPUs (AMD EPYC, Intel Xeon).", "rev-vdW-DF2 single point on a slab in our DFT code, with a search for lower electronic states, 3 runs (109 atoms): 36 to 718 s each on 16 vCPUs (AMD EPYC, Intel Xeon).", "a search for a fragment's poses with the learned potential PET-MAD (119 atoms): 2,852 s on 16 vCPUs (Intel Xeon).", "r²SCAN+rVV10 single point on a slab in our DFT code, with a search for lower electronic states (109 atoms): 441 s on 16 vCPUs (Intel Xeon).", "optB88-vdW single point on a slab in our DFT code, with a search for lower electronic states (109 atoms): 60 s on 16 vCPUs (AMD EPYC).", "RPBE single point on a slab in our DFT code, with a search for lower electronic states (109 atoms): 184 s on 16 vCPUs (Intel Xeon).", "r²SCAN+rVV10 single point on a slab in our DFT code, with a search for lower electronic states (109 atoms): 2,015 s on 32 vCPUs (AMD EPYC)."]}